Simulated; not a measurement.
{"formula": "CoPuF6", "space_group": "R-3", "property": "electric field gradients and quadrupole couplings", "method": {"name": "r²SCAN+U (U = 2.3 eV on Co and 1 eV on Pu)", "program": "dft", "known_error": "In our tests on 74 crystals, none a known magnet or with a U, 83 quadrupole couplings lay typically 10% from the measured ones, but small ones can be far off, and in four salts with nearly degenerate d orbitals Fe's Mössbauer splittings were mostly 1.6 to 3 times too large."}, "notes": ["The gradients are for atoms at rest. Vzz is the tensor's principal value of largest size. A coupling is the size of eQVzz/h, for the isotope's tabulated quadrupole moment Q (Stone, IAEA, INDC(NDS)-0833, 2021).", "Spin–orbit coupling is left out, which can move the gradients at and beside Pu. In our tests it moved some heavy elements' by next to nothing, and Bi's in Bi₂Se₃ by over half.", "The gradients are those of the magnetic state, whose order, uneven filling of the orbitals or slight distortion can give a site a gradient or an asymmetry that the structure's symmetry forbids. Where it makes a site's atoms differ, the largest is given. An NQR line leaves out the hyperfine field of that order, which would split it.", "The remaining notes are on the crystal's structure and ground state.", "In our tests on five chlorides and bromides, the gap in r²SCAN with a U was up to 1.5 eV too narrow. We have tested no fluoride, whose gap may be several eV too narrow.", "r²SCAN+U can choose the wrong magnetic order, or give one to a crystal that really has none."], "caution": "The crystal's structure or ground state is in some doubt; see the notes after the results.", "structure": {"cell": {"a": 5.3, "c": 15.072}, "sites": [["Co", "3a", 0, 0, 0], ["Pu", "3b", 0, 0, 0.5], ["F", "18f", 0.0102, 0.3728, 0.746]], "relaxed_in": "r²SCAN+U (U = 2.3 eV on Co and 1 eV on Pu)", "starting_structure": "a calculated one from the Alexandria database"}, "values": {"sites": {"Co": {"Vzz_1e21_V_per_m2": 9.21, "asymmetry": 0.0, "Vzz_axis": "along c", "isotope": "59Co", "quadrupole_coupling_size_MHz": 93.6, "highest_NQR_line_MHz": 20.0}, "Pu": {"Vzz_1e21_V_per_m2": null}, "F": {"Vzz_1e21_V_per_m2": 6.78, "asymmetry": 0.2}}}, "ground_state": {"method": "r²SCAN+U", "program": "dft", "energy_above_hull_meV_per_atom": 64, "magnetic_order": "ferrimagnetic"}, "notes_on_the_results": {"notes": ["In 10²¹ V/m², Vzz comes out as −41.0 (asymmetry 0.00) at Pu. That isn't given as a value, since the f shell may be partly filled, and this calculation can't be relied on for which of its orbitals are filled.", "By Löwdin's projections, Co's d orbitals hold 7.16 electrons, and dxy + dx²−y² − (dxz + dyz)/2 − dz² is +0.37, with z along the axis of Vzz. These counts move charge from anions to cations, so they compare only between sites with like neighbours, and to about 0.03 electron. A positive imbalance makes Vzz more positive, but uneven p orbitals, which aren't counted, often outweigh it.", "The remaining notes are on the crystal's structure and ground state.", "The ground state's moments on plutonium are the spins alone, without the orbital moments that spin–orbit coupling brings. The real moments on plutonium, and their order, may be quite different, or they may vanish.", "The electrons with a U may settle in several states, and this is the lowest that a search found in this cell."]}, "run_times": {"this_property": ["r²SCAN+U single point with electric field gradients (8 atoms, 400 k-points, spin-polarised): 2.0 min on 4 vCPUs (Intel Xeon).", "r²SCAN+U single point (8 atoms, 400 k-points, spin-polarised): 1.7 min on 4 vCPUs (Intel Xeon).", "Together these used 15 vCPU-minutes."]}}